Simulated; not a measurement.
{"formula": "C7H5NO3S", "space_group": "P2_1/c", "property": "relaxed structure and formation energy", "method": {"name": "r²SCAN+rVV10", "program": "dft", "known_error": "On molecular and organic crystals with hydrogen in our tests, none with a Hubbard U, it put 14 formation energies 0.1 eV per atom below their measured enthalpies, and made volumes 5% too small, on average. Its competing phases and elements may have used any of our builds. Put on one zero, their energies agreed within 0.13 meV per atom in nine of ten, but about one magnetic run in fifty ended in another state."}, "notes": ["A learned potential took the relaxation's first steps, and DFT finished it. No distortion of lower symmetry was looked for, except any that an order of spins or orbitals brings, so the crystal may be unstable against one.", "The hull is built from a list of measured and predicted phases of these elements, in the same method. Most of those were relaxed by a learned potential and then loosely by DFT, which in a few left the potential's cell as it was.", "The formation energy leaves out zero-point energy, which matters with so much hydrogen, and in our tests those of compounds rich in N–H bonds lay 0.06 to 0.19 eV per atom below their measured enthalpies.", "The cohesive energy is relative to free atoms, and not to free molecules.", "An organic compound can lie far above the hull and still keep, since its bonds change only over high barriers.", "The groups are judged by their atoms' distances, and leave out bonds to metals.", "A label such as C1 counts that element's sites, in the structure's order.", "The formation energy is relative to graphite, H₂ molecules, O₂ molecules, N₂ molecules and orthorhombic S₈.", "Our list of phases has no other structure of this formula, so none was compared.", "In a crystal of molecules, the gap in r²SCAN+rVV10 was typically 35 to 45% narrower than by G₀W₀ in our tests."], "values": {"formation_energy_eV_per_atom": -0.299, "energy_above_hull_meV_per_atom": 269, "cohesive_energy_eV_per_atom": 5.13, "band_gap_eV": 3.79, "gap_is_direct": false, "least_direct_gap_eV": 3.85, "density_g_per_cm3": 1.69, "volume_Å3_per_atom": 10.57, "magnetic_order": "none", "covalent_groups_of_non_metals_per_formula_unit": {"C7H5NO3S": 1}, "dimensions_of_bonding": 0, "is_polar": false, "nearest_neighbours_Å": {"H–N": 1.04, "C–H": 1.08, "C–O": 1.23, "C–C": 1.38, "O–S": 1.44}, "neighbours": {"C1": "1 O at 1.23 Å, 1 N at 1.37 Å and 1 C at 1.47 Å", "C2, C4, C6 and C7": "1 H at 1.08 Å and 2 C at 1.38 to 1.40 Å (C–C–C 117 to 122°)", "C3": "3 C (1 at 1.38, 1 at 1.39 and 1 at 1.47 Å)", "C5": "2 C at 1.38 and 1.39 Å (122° apart) and 1 S at 1.76 Å", "H1, H3, H4 and H5": "1 C at 1.08 Å", "H2": "1 N at 1.04 Å, facing 1 O at 1.70 Å (N–H···O 171°)", "O1": "1 C at 1.23 Å", "O2 and O3": "1 S at 1.44 Å", "N": "1 H at 1.04 Å, 1 C at 1.37 Å and 1 S at 1.67 Å (C–N–S 115°)", "S": "2 O at 1.44 Å (117° apart), 1 N at 1.67 Å and 1 C at 1.76 Å"}, "lowest_mixture_of_other_formulas": [{"formula": "NH4HCO3", "space_group": "Pccn", "share_of_atoms": 0.588, "formation_energy_eV_per_atom": -0.965, "structure_is_from": "the Materials Project"}, {"formula": "C", "share_of_atoms": 0.353}, {"formula": "S", "share_of_atoms": 0.059}], "energy_above_that_mixture_meV_per_atom": 269}, "structure": {"cell": {"a": 9.297, "b": 6.865, "c": 11.539, "beta": 102.57}, "sites": [["C", "4e", 0.0839, 0.2477, 0.4673], ["C", "4e", 0.1282, 0.5724, 0.8685], ["C", "4e", 0.1615, 0.0632, 0.4592], ["C", "4e", 0.2142, 0.7395, 0.877], ["C", "4e", 0.2781, 0.0321, 0.5554], ["C", "4e", 0.3293, 0.7296, 0.4752], ["C", "4e", 0.364, 0.6342, 0.0668], ["H", "4e", 0.037, 0.5485, 0.7936], ["H", "4e", 0.1098, 0.0213, 0.0903], ["H", "4e", 0.1916, 0.6525, 0.307], ["H", "4e", 0.3935, 0.5972, 0.4803], ["H", "4e", 0.4531, 0.6582, 0.1431], ["O", "4e", 0.0236, 0.6925, 0.6053], ["O", "4e", 0.2566, 0.1717, 0.7655], ["O", "4e", 0.4229, 0.1566, 0.1613], ["N", "4e", 0.1483, 0.1564, 0.0693], ["S", "4e", 0.2919, 0.229, 0.655]], "relaxed_in": "r²SCAN+rVV10", "before_relaxation": {"source": "a measured one from the Crystallography Open Database", "space_group": "P2_1/c", "cell": {"a": 9.472, "b": 6.923, "c": 11.732, "beta": 103.2}, "sites": [["C", "4e", 0.0853, 0.2483, 0.4669], ["C", "4e", 0.1315, 0.5699, 0.8704], ["C", "4e", 0.1627, 0.0646, 0.4596], ["C", "4e", 0.2182, 0.734, 0.8794], ["C", "4e", 0.2777, 0.0356, 0.5556], ["C", "4e", 0.3315, 0.7373, 0.4765], ["C", "4e", 0.3639, 0.6284, 0.0672], ["H", "4e", 0.053, 0.5508, 0.8047], ["H", "4e", 0.1162, 0.0378, 0.0913], ["H", "4e", 0.1996, 0.6725, 0.3185], ["H", "4e", 0.3883, 0.6233, 0.4812], ["H", "4e", 0.4412, 0.6481, 0.1336], ["O", "4e", 0.0205, 0.6921, 0.6046], ["O", "4e", 0.2546, 0.1705, 0.7612], ["O", "4e", 0.4178, 0.1577, 0.1621], ["N", "4e", 0.1489, 0.158, 0.069], ["S", "4e", 0.2893, 0.2291, 0.6541]]}}, "measured": ["Measured at 120 K: a = 9.472 Å, b = 6.923 Å, c = 11.732 Å and β = 103.20° (Wardell et al., Acta Crystallographica E, 2005; COD 2206019). The relaxed volume is 4.0% smaller. In the measured cell, the relaxed fractional coordinates put every atom but H within 0.06 Å of its measured place, and every H within 0.20 Å. A measured place of H is often rough, above all where it was found with X-rays, which hardly see H and put it too near the atom that it is bonded to."], "notes_on_the_results": {"notes": ["The strongest bonds, judged by their lengths, form separate C₇H₅O₃NS groups, and the shortest contact between those is H–O at 1.70 Å. Between atoms other than H it is O–N at 2.73 Å.", "No moments survive from a start with parallel spins.", "The band gap is indirect, from Γ to a point near k = (0.5, 0.33, 0). The least direct gap lies at a point near k = (0.25, 0, 0). Here k is in the reciprocal axes of the conventional cell."]}, "run_times": {"relaxation_and_ground_state": ["The learned potential PET-MAD, first guess at the structure, which DFT may not use (68 atoms): 20 s on 4 vCPUs (Intel Xeon).", "r²SCAN+rVV10 single point (68 atoms, 12 k-points, spin-polarised): 15 s on 16 vCPUs (AMD EPYC).", "r²SCAN+rVV10 relaxation, 2 runs (68 atoms): 18 s (60 k-points, 2 steps) and 31 s (12 k-points, 12 steps) on 16 vCPUs (AMD EPYC).", "r²SCAN+rVV10 single point with band energies, 2 runs (68 atoms, 18 k-points): 18 s (bands at 30 k-points) and 28 s (bands at 60 k-points) on 16 vCPUs (AMD EPYC).", "Together these used 31 vCPU-minutes."]}}